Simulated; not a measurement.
{"property": "capture of carriers at a defect's level", "host": "Hf₀.₅Zr₀.₅O₂ in hafnia's polar orthorhombic form, with Hf and Zr in alternate (001) planes", "formula": "HfZrO4", "space_group": "Pc", "defect": "W on a site of Hf next to an interstitial H", "symbol": "W_Hf–H_i", "level": "(+3/+2)", "series": ["Capture at the levels of W_Hf–H_i in Hf₀.₅Zr₀.₅O₂ in hafnia's polar orthorhombic form, with Hf and Zr in alternate (001) planes", "Capture at the (+3/+2) level of W_Hf in Hf₀.₅Zr₀.₅O₂ in hafnia's polar orthorhombic form, with Hf and Zr in alternate (001) planes, alone and with a neighbouring defect", "Capture at the (+3/+2) level of H_i in Hf₀.₅Zr₀.₅O₂ in hafnia's polar orthorhombic form, with Hf and Zr in alternate (001) planes, alone and with a neighbouring defect"], "method": "Every value is calculated by DFT, and not measured, in our plane-wave PAW DFT code. Each is under its method's name: the screened hybrid HSE06; DD-r²SCAN, which is r²SCAN with a share of 1/ε∞ = 0.205 of unscreened exact exchange; the middle-range hybrid HISS; or plain r²SCAN, whose gap is too narrow. The cell has 144 sites, on r²SCAN's lattice, with one mean-value k-point and smooth cutoffs centred on 510 eV (HSE06 and HISS) and 540 eV (DD-r²SCAN and r²SCAN). Each charge's start came from a search of many sites, shapes and spins in r²SCAN and HSE06, on an earlier build. HSE06 relaxed those starts. To find two states that a downhill path joins, one charge's structure is then given the other charge and relaxed. Each method relaxed both states at those spins, and followed each along the line through the minima, with closed shells kept unpolarised. Lower electronic states were searched for at both minima's structures, and not at the other points. The points take a looser SCF tolerance than the default, which moved a test's energy by under 0.2 meV. Where the carrier leaves its orbital on the defect, the difference of the two curves is extended as a straight line. Levels have Kumagai and Oba's correction (Phys. Rev. B 89, 195205), and count from that method's own band edges. The ions beyond the cell are added, as a second vibration that a point charge displaces, to the relaxation energies, Huang–Rhys factors, light, barriers and cross-sections. Cross-sections follow Alkauskas, Yan and Van de Walle (Phys. Rev. B 90, 075202), on each method's anharmonic curves. All take HSE06's electron–phonon coupling with the bands within 26 meV of the edge, uncorrected for the cell's charge, and a point charge's Sommerfeld factor at HSE06's harmonic mean mass. That analysis is by our own code. There is no spin–orbit coupling, dispersion term, vibrational entropy or narrowing of the gap by vibrations.", "lab_check": {"result": "This kind missed most of the marks that were set before it was compared with measurements. Only its levels passed. The figures are HSE06's, mostly for Si, Ge and GaN, and no gate oxide or silicon nitride was checked.", "levels": "Passed in HSE06 and DD-r²SCAN, and missed in the other two. 55 of 57 were found, and missed by 0.13 eV on average (10% of the gap), and by up to 0.67. DD-r²SCAN's missed by 0.13, HISS's by 0.18 and r²SCAN's by 0.28. Differences within a host missed by 0.14 eV, which is 90% of their mean size, though those over 0.2 eV had the right sign in 93% of pairs. The only three in oxides (Ga₂O₃ and ZnO) were all about 0.4 eV too shallow (34 to 71% of their depth). HSE06's gaps of GaN and AlN are 8% too narrow, and the other hybrids' 5 to 16% too wide. Oxides' gaps may be further off.", "relaxation_energies": "Missed. 20 were too large by 0.17 eV on average (53% of the measured mean), as an offset and not a factor, and the other hybrids' were larger still. In GaN about 0.07 eV of that comes from how the measured ones are defined. Changes within a host were good to 28%, and those over 0.1 eV had the right sign in 96% of pairs. Ten phonon energies were 37% too low, largely as they leave out the ions beyond the cell.", "light": "Missed. All 16 energies were too low, by 0.45 eV on average (17%; DD-r²SCAN's missed by 12% and HISS's by 11%) and by up to 1.3 in ZnO, though changes over 0.2 eV within a host all had the right sign. Ten widths in GaN were within 11% on average, but their order was unreliable.", "cross_sections": "Missed badly. 30 of 44 got a value. The 16 that release under three times their relaxation energy were off by a median factor of 10, and by up to 10⁵. The other 14 were off by a median factor of about 6,000, and by up to 10¹⁰ or more, nearly all too low, as were all 7 at attractive centres.", "barriers": "Missed. The cross-sections' own had a value for only 11, which missed by 0.02 eV on average, or as much as their size. Of the 16 classical barriers on the curves, 8 were under 0.1 eV, and the rest were 0.12 to 2.3 eV. So a high barrier or a small cross-section here doesn't show that the real capture is slow."}, "known_error": "A random sample, of 69 levels of 25 defects, was repeated in HSE06 in a cell about twice as large, at one k-point. In gaps over 2 eV the levels moved by 0.3% of the gap on average, the relaxation energies by 1.5% of their mean and the barriers by 5% of theirs. In narrower gaps those were 1.3%, 7% and 27%, the last mostly in a few cases. Cross-sections typically moved under twofold, but at worst by over 10⁵ (in Ge). By the later, fuller set of those repeats, about one in nine distances between the minima, and one in seven Huang–Rhys factors, moved by 10% or more. Searching 26 crossings in all coordinates changed their barriers by about 20% of their mean, and lowered 5 by over 0.1 eV. In a small cell, VASP's HSE06 repeated 172 sums of the two relaxation energies to 0.3% of their mean in the wider gaps, and to 0.5% in the narrower. In one more it ended in another electronic state, and was 55% higher. A barrier that rests on an extended curve is rough. Searching 61 defects again, with three times the random moves, found a lower state at 7 of their 183 stable charges (4%).", "definitions": "Q is the mass-weighted distance along the straight line from the higher charge's minimum (x = 0) to the lower's (x = 1). A charge's relaxation energy is its energy at the other's structure above its own minimum. Its phonon energy is from the cell's curvature along Q about that minimum, and its Huang–Rhys factor counts the phonons in its relaxation. A barrier on the curves is the least classical energy at which the two states meet, with the carrier at its band's edge. Tunnelling or a crossing off the line can make a real activation energy far lower, and a repulsive centre's field adds to it. Marcus's is (released − λ)²/4λ, for the mean relaxation energy λ, where the two are within twofold. A capture is inverted if it releases more than the final charge's relaxation energy. Light's energies are vertical ones, between the level and that band's edge. They're given where they lie in the gap and both charges keep the carrier on the defect, and don't show that it glows. A width is at half height, for a Gaussian. It takes one vibration along the line for all those in the cell, and so is narrower than they would give wherever soft and stiff ones both take part. A cross-section is for direct capture by many phonons alone, into one final structure, and is the coefficient over √(3kT/m), with the density-of-states mass. It leaves out capture through excited or hydrogen-like states, other vibrations, Auger capture and light, so a real one can be far larger. The carrier is taken to be in its band, though many oxides trap holes by themselves. A host's atom between the sites, with an empty site beside it, has sometimes just swung aside by about 1 Å, with its bonds whole. A small v is a vacancy.", "notes_with_values_in_HSE06_unless_they_name_another_method": ["In this host HSE06 traps a hole with no defect, about 0.35 eV from its band's edge. So a defect binds one only by as much as its level is deeper than that."], "band_gap_eV": {"HSE06": 5.62, "DD-r²SCAN": 6.33, "HISS": 6.49, "r²SCAN": 4.47}, "level_above_valence_band_eV": {"HSE06": 2.91, "DD-r²SCAN": 3.18, "HISS": 3.26, "r²SCAN": 2.29}, "distance_between_the_minima_u½Å": {"HSE06": 2.04, "DD-r²SCAN": 2.04, "HISS": 2.06, "r²SCAN": 1.85}, "longest_move_of_an_atom_Å": {"HSE06": 0.14, "DD-r²SCAN": 0.14, "HISS": 0.15, "r²SCAN": 0.13}, "part_of_each_relaxation_energy_from_ions_beyond_the_cell_eV": 0.29, "states": [{"charge": 3, "net_spin_μB": 0, "structure_in_HSE06": "One H lies between the sites, with 1 O at 0.97 Å. One W lies on a 7-fold site of Hf, with 7 O at 1.82 to 2.25 Å. Those two atoms are 2.78 Å apart.", "relaxation_energy_eV": {"HSE06": 0.99, "DD-r²SCAN": 1.02, "HISS": 1.08, "r²SCAN": 0.88}, "phonon_energy_meV": {"HSE06": 39, "DD-r²SCAN": 40, "HISS": 41, "r²SCAN": 39}, "Huang_Rhys_factor": {"HSE06": 21.0, "DD-r²SCAN": 22.0, "HISS": 23.0, "r²SCAN": 19.0}}, {"charge": 2, "net_spin_μB": 1, "structure_in_HSE06": "One H lies between the sites, with 1 O at 0.97 Å. One W lies on a 7-fold site of Hf, with 7 O at 1.94 to 2.26 Å. Those two atoms are 2.76 Å apart.", "relaxation_energy_eV": {"HSE06": 0.99, "DD-r²SCAN": 1.03, "HISS": 1.09, "r²SCAN": 0.88}, "phonon_energy_meV": {"HSE06": 38, "DD-r²SCAN": 39, "HISS": 40, "r²SCAN": 38}, "Huang_Rhys_factor": {"HSE06": 22.0, "DD-r²SCAN": 23.0, "HISS": 24.0, "r²SCAN": 19.0}}], "electron_capture": {"reaction": "W_Hf–H_i(+3) + e⁻ → W_Hf–H_i(+2)", "centre": "attractive", "energy_released_eV": {"HSE06": 2.71, "DD-r²SCAN": 3.15, "HISS": 3.24, "r²SCAN": 2.18}, "barrier_rests_on_an_extended_curve_in": "DD-r²SCAN, HISS and r²SCAN", "Marcus's_barrier_eV": {"HSE06": 0.75, "DD-r²SCAN": 1.1, "HISS": 1.07, "r²SCAN": 0.48}, "emitted_light_eV": {"HSE06": 1.72, "DD-r²SCAN": 2.12, "HISS": 2.15, "r²SCAN": 1.3}, "its_width_at_0_K_eV": {"HSE06": 0.51, "DD-r²SCAN": 0.52, "HISS": 0.55, "r²SCAN": 0.49}, "absorbed_light_that_frees_the_carrier_eV": {"HSE06": 3.69, "DD-r²SCAN": 4.17, "HISS": 4.32, "r²SCAN": 3.06}, "doubts_on_the_cross_section": "An attractive centre often captures much faster through its hydrogen-like states.", "direct_multiphonon_cross_section_at_300_K_cm²": {"HSE06": 5.1e-22, "DD-r²SCAN": "under 1e-24", "HISS": 1.4e-24, "r²SCAN": 1.4e-19}, "in_HSE06": {"coupling_eV_per_u½Å": 0.0056, "coupling_taken_at": "W_Hf–H_i(+2)", "Sommerfeld_factor_at_300_K": 28.0, "coefficient_at_300_K_cm³_per_s": 4.4e-15, "cross_section_cm²": {"150 K": 1.3e-22, "450 K": 3.5e-21}, "its_activation_energy_near_300_K_eV": 0.1}}, "hole_capture": {"reaction": "W_Hf–H_i(+2) + h⁺ → W_Hf–H_i(+3)", "centre": "repulsive", "energy_released_eV": {"HSE06": 2.91, "DD-r²SCAN": 3.18, "HISS": 3.26, "r²SCAN": 2.29}, "Marcus's_barrier_eV": {"HSE06": 0.94, "DD-r²SCAN": 1.14, "HISS": 1.08, "r²SCAN": 0.56}, "emitted_light_eV": {"HSE06": 1.93, "DD-r²SCAN": 2.17, "HISS": 2.18, "r²SCAN": 1.41}, "its_width_at_0_K_eV": {"HSE06": 0.52, "DD-r²SCAN": 0.53, "HISS": 0.54, "r²SCAN": 0.5}, "absorbed_light_that_frees_the_carrier_eV": {"HSE06": 3.9, "DD-r²SCAN": 4.21, "HISS": 4.35, "r²SCAN": 3.17}, "direct_multiphonon_cross_section_at_300_K_cm²": {"HSE06": "under 1e-24", "DD-r²SCAN": "under 1e-24", "HISS": "under 1e-24", "r²SCAN": 4.3e-24}, "in_HSE06": {"coupling_eV_per_u½Å": 0.011, "coupling_taken_at": "W_Hf–H_i(+3)", "Sommerfeld_factor_at_300_K": 0.00048}}, "agreement_between_methods": {"the_level_lies": {"in the gap's upper half": "HSE06, DD-r²SCAN, HISS and r²SCAN"}, "the_lower_barrier_on_the_curves_is": {"the electron's": "HSE06", "neither, within 0.05 eV or both too high": "DD-r²SCAN, HISS and r²SCAN"}, "the_electron's_capture_is": {"inverted": "HSE06, DD-r²SCAN, HISS and r²SCAN"}, "the_hole's_capture_is": {"inverted": "HSE06, DD-r²SCAN, HISS and r²SCAN"}, "range_of_λ_among_the_hybrids_as_percent_of_its_mean": 9}, "atoms_in_HSE06": {"orbital_that_takes_the_carrier": "By Löwdin's projections at x = 0.5 and one k-point, which can make like atoms differ, it has 66% on W1 (mostly d) and 8% on O2 (mostly p), and 1% on the half of the atoms that is furthest from the defect.", "bonds_and_near_distances_that_change_most_Å_from_+3_to_+2": ["Zr2–O5 2.491 → 2.322", "Zr3–O2 2.398 → 2.236", "O2–Hf1 2.405 → 2.257", "O2–W1 1.816 → 1.943", "O5–W1 1.948 → 2.070", "O3–W1 1.922 → 1.990"], "columns": "atom | place at x = 0, in Å from the defect's middle | move to x = 1, in Å | moments at x = 0 and 1, in μB | Bader charges likewise", "nearest_atoms": ["W1 | 1.37 -0.20 0.16 | 0.00 0.02 0.01 | 0.00 0.75 | 3.24 2.90", "H1 | -1.37 0.20 -0.16 | 0.03 0.01 0.00 | 0.00 0.00 | 0.59 0.59", "O1 | -2.07 0.79 -0.48 | -0.01 -0.02 0.02 | 0.00 0.00 | -1.32 -1.33", "O3 | 2.21 -1.44 -1.04 | 0.06 -0.01 -0.03 | 0.00 0.02 | -1.26 -1.30", "O5 | 0.11 -1.13 1.32 | -0.12 0.01 0.07 | 0.00 0.03 | -1.29 -1.34", "O8 | 2.60 -1.52 1.37 | -0.04 -0.04 0.01 | 0.00 0.02 | -1.35 -1.35", "Zr1 | -1.63 -0.25 -2.51 | 0.01 -0.01 0.01 | 0.00 0.00 | 2.73 2.73", "Hf1 | -1.32 2.65 0.25 | 0.05 -0.02 -0.03 | 0.00 0.01 | 2.78 2.78", "O9 | -2.90 -1.51 -1.13 | 0.00 -0.01 0.00 | 0.00 0.00 | -1.39 -1.39", "Zr2 | -1.67 -0.14 2.76 | 0.02 -0.03 -0.03 | 0.00 0.01 | 2.75 2.75", "Zr3 | 1.04 2.52 -2.45 | -0.01 -0.04 0.06 | 0.00 0.01 | 2.75 2.75"]}, "curves_in_HSE06": {"columns": "x | Q in u½Å | the cell's energy in eV above its own minimum, of W_Hf–H_i(+3) | of W_Hf–H_i(+2). Brackets mark a point that the curve leaves out, as one charge's electrons are changing their state there or before it, and a dash one that wasn't obtained.", "points": ["-1.68 | -3.42 | 2.630 | –", "-1.27 | -2.60 | 1.425 | (3.663)", "-0.86 | -1.76 | 0.621 | 2.434", "-0.44 | -0.90 | 0.152 | 1.435", "0.00 | 0.00 | 0.000 | 0.703", "0.25 | 0.51 | 0.046 | 0.400", "0.50 | 1.02 | 0.181 | 0.178", "0.75 | 1.53 | 0.399 | 0.045", "1.00 | 2.04 | 0.699 | 0.000", "1.44 | 2.95 | 1.426 | 0.141", "1.91 | 3.90 | 2.471 | 0.606", "2.37 | 4.85 | 3.810 | 1.413", "2.84 | 5.81 | 5.506 | 2.620"]}, "host_crystal": {"primitive_cell_Å": ["0.0000 5.0511 0.0000", "-0.0077 0.0000 5.0781", "5.2654 0.0000 -0.0080"], "supercell_matrix": [[-2, 1, -1], [1, -2, -1], [-1, -2, 1]], "nearest_image_Å": 12.5, "means_over_directions_in_r²SCAN": {"optical_permittivity": 4.88, "static_permittivity": 23.6, "mean_longitudinal_optical_phonon_meV": 83}, "masses_of_one_band_and_valley_in_HSE06": {"electron": {"density_of_states": 1.8, "harmonic_mean": 1.8}, "hole": {"density_of_states": 2.5, "harmonic_mean": 1.7}}}, "notes_on_the_results": {"notes_with_values_in_HSE06_unless_they_name_another_method": ["In the search for starts this pair at +3 and +2 lay above its separated parts at every Fermi level, so there it isn't bound, and would last only while they can't move."]}, "run_times": ["HSE06 relaxation and search for lower electronic states in our DFT code, 3 runs (145 atoms): 28 to 54 s each on one H100.", "HSE06 in our DFT code: both charges' relaxations, the points of both curves, and the searches for lower electronic states (145 atoms): 332 s on one H100.", "HSE06 relaxation of the perfect supercell, and band edges in the primitive cell, in our DFT code (144 atoms): 24 s on one H200.", "HSE06 electron–phonon couplings with the band edges in our DFT code (145 atoms): 158 s on one H100.", "DD-r²SCAN in our DFT code: both charges' relaxations, the points of both curves, and the searches for lower electronic states (145 atoms): 378 s on one H100.", "DD-r²SCAN relaxation of the perfect supercell, and band edges in the primitive cell, in our DFT code (144 atoms): 24 s on one H200.", "HISS in our DFT code: both charges' relaxations, the points of both curves, and the searches for lower electronic states (145 atoms): 344 s on one H100.", "HISS relaxation of the perfect supercell, and band edges in the primitive cell, in our DFT code (144 atoms): 34 s on one H200.", "r²SCAN in our DFT code: both charges' relaxations, the points of both curves, and the searches for lower electronic states (145 atoms): 1,091 s on 32 vCPUs (AMD EPYC 9755).", "r²SCAN relaxation of the perfect supercell, and band edges in the primitive cell, in our DFT code (144 atoms): 17 s on 32 vCPUs (AMD EPYC)."]}